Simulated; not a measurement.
{"formula": "K2Cd(N3)4", "space_group": "C2/m", "property": "Seebeck coefficient against doping and temperature", "of": {"carriers": "holes"}, "method": {"name": "Boltzmann equation at a constant relaxation time, on HSE06's bands with spin–orbit coupling, as our own script fitted them to its levels and r²SCAN's", "program": "The DFT code and BoltzTraP2 26.3.1", "known_error": "In our only tests with gaps over 1 eV in r²SCAN, on three oxides and TiCoSb, whose gaps reach 2.2 eV, it fell short of all 14 measured coefficients, typically by a third. Our checks add no k-points between the lines that a note describes, so a value can occasionally be off by several times what they show, above all where many bands cross near an edge, as in a supercell."}, "notes": ["Each mass is that of one parabolic band with as many holes and the same conductivity or Seebeck coefficient.", "The values without an axis are for grains of all orientations side by side. In so low a symmetry the axes are the conductivity's principal ones, which are found anew at each doping and temperature.", "While one sign of carrier conducts, the coefficient depends on how the relaxation time changes with energy, and not on its length. The second set of values has scattering in proportion to the density of states, which in doped crystals missed measurements by more, nearly always falling short, and sometimes had the wrong sign.", "Doping only moves the Fermi level in the static crystal's bands, which is crude at 10²¹ per cm³. Phonon drag and polarons are left out, and whether the crystal can be so doped or so heated isn't calculated.", "The remaining notes are on the crystal's structure and ground state.", "r²SCAN makes azides too stable beside N₂. So an azide can seem stable though the real one would release energy by giving off N₂.", "The gap in r²SCAN is typically 20 to 30% too narrow, by our tests."], "caution": "Some of these results are doubtful; see the notes after them.", "values": {"net_doping_per_cm3": [1e+18, 1e+19, 1e+20, 1e+21], "seebeck_coefficient_microvolt_per_K": {"300 K": [694, 496, 300, 122], "600 K": [770, 572, 374, 180], "900 K": [809, 611, 412, 216]}, "seebeck_coefficient_with_scattering_by_density_of_states_microvolt_per_K": {"300 K": [640, 442, 248, 83], "600 K": [729, 531, 334, 146], "900 K": [775, 577, 379, 185]}, "seebeck_coefficient_by_axis_microvolt_per_K": {"best conducting": {"300 K": [702, 504, 308, 129], "600 K": [770, 572, 374, 177], "900 K": [798, 600, 401, 202]}, "second": {"300 K": [667, 468, 272, null], "600 K": [null, null, null, null], "900 K": [879, 681, 484, 297]}, "third": {"300 K": [672, 474, 278, 103], "600 K": [791, 593, 396, 220], "900 K": [null, null, null, null]}}, "conductivity_over_relaxation_time_1e18_per_ohm_m_s": {"300 K": [0.011, 0.11, 1.0, 9.1], "600 K": [0.0081, 0.081, 0.8, 7.3], "900 K": [0.0064, 0.064, 0.63, 5.9]}, "conductivity_over_relaxation_time_by_axis_1e18_per_ohm_m_s": {"best conducting": {"300 K": [0.024, 0.24, 2.4, 22], "600 K": [0.019, 0.19, 1.9, 18], "900 K": [0.015, 0.15, 1.5, 13]}, "second": {"300 K": [0.0044, 0.044, 0.43, null], "600 K": [null, null, null, null], "900 K": [0.0023, 0.023, 0.23, 2.3]}, "third": {"300 K": [0.0034, 0.033, 0.32, 2.4], "600 K": [0.0024, 0.024, 0.24, 2.1], "900 K": [null, null, null, null]}}, "fermi_level_below_the_valence_band_top_eV": {"300 K": [-0.15, -0.09, -0.02, 0.06], "600 K": [-0.35, -0.23, -0.11, 0.02], "900 K": [-0.58, -0.4, -0.22, -0.03]}, "conductivity_mass_in_electron_masses": {"300 K": [2.6, 2.6, 2.7, 3.1], "600 K": [3.5, 3.5, 3.5, 3.9], "900 K": [4.4, 4.4, 4.5, 4.8]}, "seebeck_mass_in_electron_masses": {"300 K": [4.7, 4.7, 4.7, 4.6], "600 K": [4.3, 4.2, 4.2, 4.0], "900 K": [3.8, 3.8, 3.8, 3.7]}, "highest_power_factor_over_relaxation_time_1e10_W_per_m_K2_s": {"300 K": 15, "600 K": 24, "900 K": 27}, "doping_at_that_power_factor_per_cm3": {"300 K": 6e+20, "600 K": 1e+21, "900 K": 1e+21}, "seebeck_coefficient_at_that_power_factor_microvolt_per_K": {"300 K": 160, "600 K": 180, "900 K": 216}, "gap_of_these_bands_eV": 4.14}, "structure": {"cell": {"a": 14.357, "b": 3.804, "c": 8.775, "beta": 93.16}, "sites": [["K", "4i", 0.346, 0, 0.3263], ["Cd", "2a", 0, 0, 0], ["N", "4i", 0.0022, 0, 0.7345], ["N", "4i", 0.0676, 0, 0.3447], ["N", "4i", 0.1347, 0, 0.4255], ["N", "4i", 0.2541, 0, 0.851], ["N", "4i", 0.3256, 0, 0.9178], ["N", "4i", 0.3987, 0, 0.9894]], "relaxed_in": "r²SCAN", "starting_structure": "a calculated one from the Materials Project"}, "ground_state": {"method": "r²SCAN", "program": "dft", "energy_above_hull_meV_per_atom": 208, "magnetic_order": "none"}, "notes_on_the_results": {"notes": ["The bands are r²SCAN's, corrected by a fit to HSE06's own levels at 39 k-points. Near the edges the fit misses a point that is left out of it by about 2 meV, on average.", "The bands have a gap of 4.14 eV, against a gap of 3.31 eV in r²SCAN with spin–orbit coupling.", "Within 0.3 eV of their top, the valence bands have maxima at a point near k = (1, 0.33, 0) (2 valleys), at Γ (one valley, 0.18 eV lower) and at Γ (one valley, 0.25 eV lower). Here k is in the reciprocal axes of the conventional cell. Valleys with a barrier of under 15 meV between them count as one. Where two bands cross, the interpolation can make the crossing look like a valley.", "The sums count the calculated bands' states within 1.2 eV of the band edges, with BoltzTraP2's limit on the Fermi function's argument (fd._FD_XMAX) set to 60. For the second set, our script finds the mean squared velocity at each energy in bins of 0.005 meV, on up to eight randomly shifted k-meshes.", "BoltzTraP2 interpolated the bands from 1,745 k-points that symmetry leaves distinct, and misses further points near the edges by about 1 meV. The crystal's lattice planes lie up to 8.8 Å apart, so each k-point near a band edge was put on a line of 16 across the zone, at right angles to those planes. As a check, the sums were repeated with lines of half as many, and with a Fourier series that is smoother from one line to the next, each time with other random shifts. That changes the given tables of Seebeck coefficients and conductivities by 5% or less, with a coefficient's size taken as at least 86 μV/K and at most 500. Any that it changes by over 5%, or doesn't give, is null, as is an axis's coefficient wherever its conductivity is. So is any mass or power factor that rests on one, or itself changes by over 10%, or whose best doping isn't settled.", "The highest power factor is sought among the dopings of 10¹⁷ to 10²¹ per cm³ that give the coefficient the carriers' own sign, and leave the Fermi level within 0.5 eV of the gap. At 600 and 900 K it is still rising at one of those limits."]}, "run_times": {"this_property": ["r²SCAN+SOC single point with band energies, 4 runs (15 atoms, 40 k-points): from 6 s (bands at 9 k-points) to 28 s (bands at 27 k-points) on 16 vCPUs, summing to 81 s.", "Gaussian-process model of a hybrid's correction to the bands, 3 runs: 1 to 2 s each on 4 vCPUs (Intel Xeon), summing to 4 s.", "HSE06+SOC single point with band energies, 2 runs (15 atoms, 25 k-points, light settings): 66 s (bands at 12 k-points) and 2.9 min (bands at 18 k-points) on 16 vCPUs.", "r²SCAN+SOC single point with band energies, 11 runs (15 atoms, 40 k-points): from 20 s to 2.4 min (both of those: bands at 146 k-points) on 16 vCPUs (Intel Xeon), summing to 13 min.", "BoltzTraP2, band interpolation and Boltzmann transport, 3 runs (15 atoms, 9 bands): from 12 s (877 irreducible k-points) to 22 s (1,745 irreducible k-points) on 4 vCPUs (Intel Xeon), summing to 53 s.", "BoltzTraP2, band interpolation and search for valleys (15 atoms, 9 bands, 147 irreducible k-points): 3 s on 4 vCPUs (Intel Xeon).", "Together these used 4.9 vCPU-hours."]}}